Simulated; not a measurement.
{"formula": "TmCuB5O10", "space_group": "Ibam", "property": "lattice thermal conductivity", "of": {"temperature_K": 300}, "method": {"name": "the phonons' Boltzmann equation with three-phonon, four-phonon and isotope scattering but none by spins, and wave-like tunnelling between branches, on forces from r²SCAN", "program": "Our DFT code, phono3py 4.13 and FourPhonon 1.3, with our own scripts for the force constants", "known_error": "In our test of r²SCAN near 300 K on 44 crystals that are bonded in three dimensions, it lay typically 13% above single crystals' measured values and 50% above polycrystals', and one in ten was off by a factor of 2. None of those was a metal or a magnet, or held hydrogen."}, "notes": ["The conductivity is a mean over directions, for the perfect lattice as it is at 0 K, whether or not that survives to this temperature.", "The force constants were fitted to the forces in 44 randomly displaced supercells, with Born charges found by perturbation theory in our DFT code with PBEsol+U, on the crystal as relaxed in that, with a U of 7 eV on Cu.", "The forces are those of the ferromagnetic state that was calculated, at 0 K. Heat that the spins carry is left out, and so is their scattering of phonons. That scattering would lower the lattice's part, above all where the spins are disordered. In our test at 300 K, MnF₂, MnO and MnTe, and NiO and Fe₂O₃ with a U, came out at 0.7 to 1.4 times their measured conductivities, but Cr₂O₃ at 3.4 times.", "The strongest bonds set the cubic forces' share, which says little of a loosely held atom.", "The carriers' medians are weighted by the heat that each mode carries, and that of the free path needn't be the product of the other two. These medians follow whichever modes still carry the heat, so more scattering can raise them.", "The carriers' speed along a direction is only its part that way, and the figures that name no direction are of the mean.", "Branches are counted from the lowest at each wavevector.", "The phonons' mesh has 150 wavevectors, and a listed mode's share of the heat is that of all its equivalent wavevectors together. The modes nearest Γ also stand for the longer waves that the mesh misses, so their shares, and those of the lowest frequencies, depend on the mesh.", "Tunnelling between branches is in the conductivity, and is left out of the shares of the heat and of the medians.", "The 4f levels of Tm, which scatter phonons and hold heat in a real crystal, are left out.", "An element's sites are numbered in the order in which the structure lists them.", "The heat capacity and the diffusivity too are the vibrations' alone.", "Wavevectors q are in the reciprocal axes of the conventional cell.", "Our tests of these vibrations against measurement had no crystal with a partly filled 4f shell in the core.", "The remaining notes are on the crystal's structure and ground state.", "Tm is calculated as trivalent, with its 4f electrons held in the core, so their moment and levels are left out. Its PAW file is pslibrary's, regenerated with an added f projector that was set by agreement with VASP.", "Tm's empty 4f level may really lie below the conduction band, and narrow the gap.", "r²SCAN can choose the wrong magnetic order, or give one to a crystal that really has none."], "caution": "The crystal's structure or ground state is in some doubt; see the notes after the results.", "values": {"conductivity_W_per_m_K": 5.4, "conductivity_by_axis_W_per_m_K": {"a": 2.9, "b": 4.9, "c": 8.4}, "isotopically_pure_conductivity_W_per_m_K": 5.5, "conductivity_in_100_nm_grains_W_per_m_K": 4.3, "conductivity_by_axis_within_one_100_nm_grain_W_per_m_K": {"a": 2.3, "b": 4.0, "c": 6.8}, "frequency_below_which_heat_is_carried_in_100_nm_grains_cm-1": {"50%": 99, "90%": 483}, "percent_of_heat_by_the_lowest_three_branches_in_100_nm_grains": 42, "lattice_thermal_diffusivity_mm2_per_s": 2.2, "isochoric_heat_capacity_MJ_per_m3_K": 2.43, "heat_carriers": {"median_free_path_nm": 17, "median_speed_km_per_s": 3.1, "median_lifetime_ps": 5.8, "percent_of_heat_capacity_that_carries_half_the_heat": 1.5}, "heat_carriers_along_the_best_direction": {"median_speed_km_per_s": 2.9, "median_lifetime_ps": 4.3, "percent_of_heat_capacity_that_carries_half_the_heat": 0.99}, "heat_carriers_along_the_worst_direction": {"median_speed_km_per_s": 2.3, "median_lifetime_ps": 7.1, "percent_of_heat_capacity_that_carries_half_the_heat": 0.48}, "frequency_below_which_heat_is_carried_cm-1": {"50%": 85, "90%": 392}, "percent_of_heat_by_frequency_cm-1": {"0 to 100": 61, "100 to 200": 15, "200 to 300": 11, "300 to 400": 4, "400 to 500": 2, "500 to 600": 2, "600 to 700": 3, "over 700": 3}, "percent_of_heat_by_branch": {"1": 18, "2": 20, "3": 11, "4": 12, "5": 2, "6": 0, "7 to 102": 37}, "modes_that_carry_the_most_heat": [{"branch": 4, "at": "q = (0, 0, 1/3)", "equivalent_wavevectors": 2, "frequency_cm-1": 85, "speed_km_per_s": 8.5, "lifetime_ps": 11, "percent_of_heat": 5.0}, {"branch": 4, "at": "q = (1/5, 0, 1/3)", "equivalent_wavevectors": 4, "frequency_cm-1": 90, "speed_km_per_s": 6.8, "lifetime_ps": 6.9, "percent_of_heat": 3.8}, {"branch": 2, "at": "q = (1/5, 1/5, 0)", "equivalent_wavevectors": 4, "frequency_cm-1": 53, "speed_km_per_s": 4.4, "lifetime_ps": 12, "percent_of_heat": 3.0}, {"branch": 2, "at": "q = (0, 1/5, 1/3)", "equivalent_wavevectors": 4, "frequency_cm-1": 52, "speed_km_per_s": 3.9, "lifetime_ps": 18, "percent_of_heat": 2.7}, {"branch": 3, "at": "q = (1/5, 1/5, 0)", "equivalent_wavevectors": 4, "frequency_cm-1": 72, "speed_km_per_s": 5.4, "lifetime_ps": 7.1, "percent_of_heat": 2.5}, {"branch": 2, "at": "q = (1/5, 1/5, 1/3)", "equivalent_wavevectors": 8, "frequency_cm-1": 61, "speed_km_per_s": 3.5, "lifetime_ps": 9.5, "percent_of_heat": 2.5}, {"branch": 1, "at": "q = (0, 0, 1/3)", "equivalent_wavevectors": 2, "frequency_cm-1": 26, "speed_km_per_s": 2.9, "lifetime_ps": 45, "percent_of_heat": 2.4}, {"branch": 2, "at": "q = (0, 1/5, 0)", "equivalent_wavevectors": 2, "frequency_cm-1": 44, "speed_km_per_s": 5.3, "lifetime_ps": 16, "percent_of_heat": 2.4}], "heat_capacity_weighted_anharmonic_linewidth_percent_of_frequency": 1.8, "cubic_forces_at_classical_thermal_displacements_percent_of_harmonic": 13, "four_phonon_percent_of_heat_carrying_phonons_scattering": 12, "tunnelling_percent_of_conductivity": 13}, "structure": {"cell": {"a": 6.164, "b": 8.478, "c": 12.6}, "sites": [["Tm", "4a", 0, 0, 0.25], ["Cu", "4c", 0, 0, 0], ["B", "4b", 0.5, 0, 0.25], ["B", "16k", 0.1175, 0.308, 0.0992], ["O", "8j", 0.1486, 0.3751, 0], ["O", "16k", 0.0639, 0.1556, 0.1119], ["O", "16k", 0.1513, 0.4052, 0.1863]], "relaxed_in": "r²SCAN", "starting_structure": "a measured one from the Crystallography Open Database"}, "ground_state": {"method": "r²SCAN", "program": "our DFT code", "energy_above_hull_meV_per_atom": 22, "magnetic_order_without_4f_moments": "ferromagnetic", "kind_of_order_is_decided_in_this_method": false}, "notes_on_the_results": {"notes": ["The conductivity would be 14% higher without four-phonon scattering, and unchanged in the relaxation-time approximation.", "Our own correction for the longest sound waves, which phono3py's mesh samples poorly, gives 14% of the conductivity.", "The grains' walls are taken to scatter every phonon. The conductivity in grains includes 0.72 W/(m K) of tunnelling, which was calculated again with the walls' scattering added to the modes' widths. The values by axis within one grain include tunnelling.", "Tunnelling isn't calculated again for the mean values without four-phonon scattering and with one isotope of each element, but is held at 0.71 W/(m K).", "By the fitted force constants, the lowest optical mode at Γ is 75 cm⁻¹, moving the atoms mostly along a, with 81% of its kinetic energy on Tm and 16% on O; and the lowest mode of the waves that double the cell, at q = (0, 1/2, 1/2), is 53 cm⁻¹, moving the atoms mostly along a, with 52% of its kinetic energy on Tm and 32% on O (13% on O2 and 11% on O3). A mode can be low because its atoms are heavy, so these shares needn't show which atom is held most loosely.", "A separate calculation of its harmonic spectrum, by frozen waves, found no imaginary mode at its own wavevectors.", "The remaining notes are on the crystal's structure and ground state.", "The crystal's relaxation began in space group Iba2 with 34 atoms in the primitive cell, and ended within 0.03 Å of the higher symmetry of space group Ibam.", "The magnetic order is undecided, since the lowest states are too close to rank with confidence.", "The gap depends on the order: in r²SCAN and on the same k-points, another state, with opposed spins and no net moment, has a gap that is 0.12 eV wider.", "Without a U, the gap in r²SCAN of a compound with moments on an open d shell can be several times too narrow."]}, "run_times": {"this_property": ["Drawing of randomly displaced supercells: 3 s on 4 vCPUs (AMD EPYC).", "Our DFT code, r²SCAN single point, 48 runs (spin-polarised): from 19 s (102 atoms, 4 k-points) to 2.1 min (170 atoms, 12 k-points) on 16 vCPUs, summing to 38 min.", "Our DFT code, PBEsol+U single point, 2 runs (34 atoms, 32 k-points, spin-polarised): 38 to 54 s each on 4 vCPUs (AMD EPYC).", "Our DFT code, PBEsol+U single point (34 atoms, 135 k-points, spin-polarised): 32 s on 16 vCPUs (AMD EPYC).", "Our DFT code, PBEsol+U search for the lowest filling of the orbitals (34 atoms, 16 k-points, spin-polarised, light settings): 59 s on 4 vCPUs (AMD EPYC).", "Our DFT code, PBEsol+U relaxation (34 atoms, 32 k-points, spin-polarised, 10 steps): 1.7 min on 16 vCPUs (AMD EPYC).", "Our DFT code, PBEsol+U single point with band energies, 3 runs (34 atoms, 135 k-points, spin-polarised): from 27 s (bands at 10 k-points) to 44 s (bands at 56 k-points) on 16 vCPUs (AMD EPYC), summing to 1.8 min.", "Our DFT code, PBEsol+U DFPT permittivity and Born charges with their ground state (34 atoms, 72 k-points, 192-point k-mesh for the field's response in a reduced basis, spin-polarised): 10 min on 16 vCPUs (AMD EPYC).", "phono3py and FourPhonon, phonon Boltzmann transport with three-phonon scattering and randomly sampled four-phonon processes, after a fit of force constants to given forces (34 atoms, 150 three-phonon q-points): 6.7 min on 16 vCPUs (Intel Xeon).", "Together these used 16 vCPU-hours."]}}